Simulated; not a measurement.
{"formula": "FeS2", "space_group": "Pa-3", "property": "the thermal expansion, the Grüneisen parameter, and the volume and bulk modulus when warm", "method": {"name": "quasi-harmonic phonons, starting from the crystal as relaxed in r²SCAN", "program": "The DFT code; the learned potential PET-OMAD; the learned potential PET-MAD; the learned potential PET-OMat", "settings": {"functional": "r2SCAN", "axes": false}, "run_in": "r²SCAN", "by_quantity": ["bulk modulus: r²SCAN, Reuss's bound at 300 K", "Grüneisen parameter, linear thermal expansion: r²SCAN, quasi-harmonic to first order, at 300 K", "heat capacity: r²SCAN, quasi-harmonic to first order, at constant pressure, with the electrons' part, if any, at 300 K", "mean linear thermal expansion: r²SCAN, quasi-harmonic to first order"], "in_general": "Phonons at a few wavevectors are calculated with the crystal pulled and pushed, after relaxing it in the chosen functional. Grüneisen's relation gives the expansion, at the volume of 0 K. Further anharmonicity and magnetic disorder are left out. For 50 simple crystals at 300 K, PBEsol and r²SCAN were typically 5–10% off measurement, and one time in ten a quarter off (Adachi, 2009; Corruccini and Gniewek, 1961; others). The DFT code gives the forces and stresses. Our own scripts take the compliance and the phonons by finite differences, and sum over the modes. Learned potentials, on structures that they relaxed, usually guide the choice of wavevectors and swelling.", "caveats": ["Learned potentials only chose its wavevectors and screened its stability.", "This first-order formula was chosen here over the full quasi-harmonic one because it matched measured expansions better, and this crystal may have been among those compared."]}, "caution": "Some of these results are doubtful; see the notes after them.", "structure": {"cell": {"a": 5.403}, "sites": [["Fe", "4a", 0, 0, 0], ["S", "8c", 0.385, 0.385, 0.385]], "relaxed_in": "r²SCAN", "starting_structure": "a measured one from the Crystallography Open Database"}, "values": {"mean_linear_thermal_expansion_at_300_K_by_r²SCAN_in_10⁻⁶/K": 8.1, "mean_linear_thermal_expansion_from_300_to_1000_K_by_r²SCAN_in_10⁻⁶/K": 9.3, "mean_Grüneisen_parameter_at_300_K_by_r²SCAN": 1.43, "thermal_pressure_coefficient_at_300_K_by_r²SCAN_in_MPa/K": 3.65, "Reuss_bulk_modulus_at_300_K_by_r²SCAN_in_GPa": "148.6 (and 155.4 at 0 K without vibrations)", "heat_capacity_at_constant_pressure_at_300_K_by_r²SCAN_in_J/(K·mol_of_atoms)": 20.5, "volume_at_300_K_with_vibrations_by_r²SCAN_in_Å³_per_atom": "13.28 (and 13.14 without them)", "mean_linear_thermal_expansion_at_300_K_in_the_full_quasi-harmonic_approximation_by_r²SCAN_in_10⁻⁶/K": 8.3, "share_of_the_positive_part_of_the_expansion_at_300_K_that_modes_with_a_negative_Grüneisen_parameter_cancel_by_r²SCAN_in_%": 0}, "notes_on_the_results": {"notes": ["Thermal expansion, quasi-harmonic to first order, in the DFT code with r²SCAN. The phonons are frozen waves at one special wavevector, in a supercell of 24 atoms, with the crystal pulled and pushed by up to 0.8%. The wavevectors were chosen by the learned potentials PET-OMAD and PET-MAD, which give 8.4 and 7.1 × 10⁻⁶/K for the mean coefficient, on structures that the potentials relaxed and DFT didn't. In our tests such a set typically missed a denser one's mean coefficient by 1%, and one time in ten by 4%.", "At 300 K the mean linear coefficient is 8.1 × 10⁻⁶/K. The mean coefficient is 2.4 at 100 K, 6.4 at 200 K, 8.8 at 400 K, 9.2 at 500 K, 9.5 at 700 K, 9.7 at 1000 K and 9.8 at 1300 K, and averages 9.3 from 300 to 1000 K. The modes and the stiffness are kept as at 0 K, so a real crystal's coefficient usually rises further when hot.", "At 300 K the coefficient is the mean Grüneisen parameter, 1.43, times the heat capacity, 2.55 J/(K cm³), over three times the bulk modulus, 151.0 GPa by Reuss's bound, all at the volume that zero-point motion gives at 0 K. The first two multiply to the thermal pressure coefficient, by which the pressure rises at fixed volume: 3.65 MPa/K. The full quasi-harmonic approximation, which lets the crystal soften as it swells and here, as a simplification, takes each frequency as a straight line in the strain, gives 8.3 × 10⁻⁶/K, and in insulators tends to overshoot.", "The lowest third of the modes, at 221 cm⁻¹ on average and with 67% of their kinetic energy on Fe, have a Grüneisen parameter of 1.39, and add 2.9 × 10⁻⁶/K to the mean coefficient. For the middle third (337 cm⁻¹, 87% on S) those are 1.50 and 2.8, and for the highest (411 cm⁻¹, 80% on S) 1.40 and 2.4. In our test, a finer set of wavevectors typically moved such a parameter by under 0.1, but by up to 0.4, and a frequency by up to 6%. No mode at these wavevectors has a negative Grüneisen parameter.", "Zero-point motion changes the static crystal's volume by +0.69%, and warming to 300 K by a further +0.38%, which makes 13.28 Å³ per atom. That takes the bulk modulus from the static crystal's 155.4 GPa to 148.6. The heat capacity at 300 K is 20.3 J/(K·mol of atoms) at constant volume, and 20.5 at constant pressure.", "The calculated modes' frequencies follow, in cm⁻¹ at the volume of 0 K, with each one's Grüneisen parameter under an even pressure in brackets. At X: 2 × 142 (1.09), 2 × 146 (1.06), 2 × 233 (2.01), 2 × 258 (1.54), 2 × 263 (1.52), 2 × 285 (1.17), 2 × 306 (1.42), 2 × 317 (1.06), 2 × 331 (1.79), 2 × 343 (1.90), 2 × 360 (1.45), 2 × 364 (1.41), 2 × 380 (1.78), 2 × 387 (1.32), 2 × 402 (1.37), 2 × 414 (1.58), 2 × 431 (1.14), 2 × 451 (1.15).", "In DFT the crystal is stable at the wavevectors that were calculated, near the volume that zero-point motion gives it, and hasn't been tested elsewhere. It is stable throughout the zone in the learned potentials PET-OMAD, PET-MAD and PET-OMat, on structures that the potentials relaxed and DFT didn't. Left out are defects, melting and other changes of phase, and any anharmonicity beyond the modes' shift with strain."], "on_the_method": {"caveats": ["The wavevectors were chosen by the learned potentials PET-OMAD and PET-MAD, which give 8.4 and 7.1 × 10⁻⁶/K for the mean coefficient, on structures that the potentials relaxed and DFT didn't. In our tests such a set typically missed a denser one's mean coefficient by 1%, and one time in ten by 4%.", "For the middle third (337 cm⁻¹, 87% on S) those are 1.50 and 2.8, and for the highest (411 cm⁻¹, 80% on S) 1.40 and 2.4. In our test, a finer set of wavevectors typically moved such a parameter by under 0.1, but by up to 0.4, and a frequency by up to 6%."]}}, "run_times": {"this_calculation": ["The learned potential PET-OMAD, relaxation, and quasi-harmonic phonons in supercells (12-atom unit cell): 95 s on 4 vCPUs (AMD EPYC).", "The learned potential PET-MAD, relaxation, and quasi-harmonic phonons in supercells (12-atom unit cell): 1.7 min on 4 vCPUs (AMD EPYC).", "The learned potential PET-OMat, relaxation, and quasi-harmonic phonons in supercells (12-atom unit cell): 98 s on 4 vCPUs (AMD EPYC).", "r²SCAN single point, 8 runs (12 atoms, 432 k-points): 7 to 19 s each on 4 vCPUs (Intel Xeon), summing to 1.8 min.", "r²SCAN single point, 10 runs (24 atoms, 160 k-points): 46 s to 2.1 min each on 16 vCPUs (Intel Xeon), summing to 15 min.", "Together these used 4.5 vCPU-hours."]}}